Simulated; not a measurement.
{"formula": "Fe3Al", "space_group": "P2/m", "property": "orbital make-up of the electronic states", "method": {"name": "r²SCAN, with Löwdin's projections of the states", "program": "our DFT code", "known_error": "In our tests on 61 crystals, our DFT code and VASP agreed within 0.05 eV on a centre and 1 point on a share nine times in ten, but another choice of orbitals often changes a share by 10 to 60% of itself, and typically moves a centre by 0.1 eV, or by 0.3 for an early metal's d and 0.7 for a metal's p."}, "notes": ["Our DFT code projects the states on free atoms' orbitals, made orthogonal by Löwdin's method, and our own script averages over energy, so counts and shares are approximate.", "A shell's centre is the mean energy of the middle 80% of its filled states, over all its element's atoms, and its marks are the means around their 10% and 90% points. Its count includes its share of the bonds, so a formally empty shell has one too.", "Energies are from the Fermi level, and states are counted down to −12 eV, or −17 for Al 3p. A shell may have gaps between its marks, so its centre is a mean and needn't be a level. Weight in a distant band can pull a mark far out, and the centre too.", "Densities of states are of both spins, and are converged to about 5%, except beside narrow peaks and in dips. Those at the Fermi level are averaged over about 0.1 eV, so beside a steep edge they take in its tail.", "The rest of the states lies in shells that aren't named, such as most elements' outer s, or in no orbital, as between the atoms. Most metals' empty p shells aren't projected on, so their neighbours' counts and shares take in part of that weight.", "The remaining notes are on the crystal's structure and ground state.", "r²SCAN puts the magnetic metals Cr, Fe and Co too low in energy beside many of their compounds, so one that has been made can seem unstable, most of all where that element is among its competing phases.", "r²SCAN can give a metal moments that are too large, or that the real one lacks, and can choose the wrong order."], "caution": "The crystal's structure or ground state is in some doubt; see the notes after the results.", "structure": {"cell": {"a": 2.527, "b": 4.047, "c": 4.861, "beta": 100.58}, "sites": [["Fe", "1a", 0, 0, 0], ["Fe", "2n", 0.2333, 0.5, 0.756], ["Al", "1g", 0.5, 0, 0.5]], "relaxed_in": "r²SCAN", "starting_structure": "a calculated one from the Alexandria database"}, "values": {"filled_shells": {"Fe 3d": {"electrons_per_atom": 6.8, "centre_eV": -2.52, "lower_mark_eV": -4.5, "upper_mark_eV": -0.9}, "Al 3p": {"electrons_per_atom": 2.7, "centre_eV": -4.04, "lower_mark_eV": -7.3, "upper_mark_eV": -1.2}}, "states_at_the_fermi_level_per_eV_per_atom": 0.44, "mean_states_per_eV_per_atom_in_ranges_from_the_fermi_level": {"−1.5 to 0 eV": 0.96, "−0.3 to 0 eV": 0.49, "0 to 0.3 eV": 0.39, "0 to 1.5 eV": 0.54}, "shares_at_the_fermi_level_percent": {"Fe 3d": 74, "Al 3p": 12, "the rest": 14}, "states_at_the_fermi_level_per_eV_per_atom_of_its_element": {"Fe 3d": 0.43, "Al 3p": 0.2}}, "ground_state": {"method": "r²SCAN", "program": "our DFT code", "energy_above_hull_meV_per_atom": 47, "magnetic_order": "ferromagnetic"}, "notes_on_the_results": {"notes": ["Within 1.5 eV of the Fermi level the density of states, per eV and atom and averaged over about 0.1 eV, is highest (1.58) at the lower end of that range. Within 1.5 eV of the Fermi level it is lowest (0.37) at +0.15 eV.", "The remaining notes are on the crystal's structure and ground state.", "The crystal lies 47 meV per atom above another structure of this formula, one from our own calculations in space group R-3m."]}, "run_times": {"this_property": ["Our DFT code, r²SCAN single point with density of states (4 atoms, 1,008 k-points, 5,824-point k-mesh for the density of states, spin-polarised): 60 s on 16 vCPUs (Intel Xeon)."]}}